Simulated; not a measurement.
{"formula": "Ag4AuZn8", "space_group": "Pmm2", "property": "Mössbauer parameters", "of": {"nucleus": "197Au"}, "method": {"name": "r²SCAN", "program": "dft", "known_error": "Those of linear gold(I) were 11 to 38% too small, and those of square-planar gold(III) up to 1.9 mm/s off, most of all where the measured one is near zero."}, "notes": ["Spin–orbit coupling is left out, which can move the gradients at and beside Au. In our tests it moved some heavy elements' by next to nothing, and Bi's in Bi₂Se₃ by over half."], "caution": "The crystal's structure or ground state is in some doubt; see the notes after the results.", "structure": {"cell": {"a": 2.988, "b": 4.341, "c": 15.594}, "sites": [["Ag", "1a", 0, 0, 0], ["Ag", "1b", 0, 0.5, 0.1367], ["Ag", "1c", 0.5, 0, 0.4128], ["Ag", "1d", 0.5, 0.5, 0.623], ["Au", "1a", 0, 0, 0.7169], ["Zn", "1a", 0, 0, 0.2722], ["Zn", "1a", 0, 0, 0.5558], ["Zn", "1b", 0, 0.5, 0.4582], ["Zn", "1b", 0, 0.5, 0.8165], ["Zn", "1c", 0.5, 0, 0.1398], ["Zn", "1c", 0.5, 0, 0.856], ["Zn", "1d", 0.5, 0.5, -0.0333], ["Zn", "1d", 0.5, 0.5, 0.295]], "relaxed_in": "r²SCAN", "starting_structure": "a calculated one from the Alexandria database"}, "values": {"sites": {"Au": {"isomer_shift_mm_per_s": null, "quadrupole_splitting_mm_per_s": -1.46, "Vzz_1e21_V_per_m2": -13.5, "asymmetry": 0.33, "Vzz_axis": "along c (towards a neighbouring Zn)"}}}, "ground_state": {"method": "r²SCAN", "program": "dft", "energy_above_hull_meV_per_atom": 63, "magnetic_order": "none"}, "notes_on_the_results": {"notes": ["The parameters are for atoms at rest. Velocities are for the γ ray of 77.3 keV. The splitting has the sign of eQVzz, for the ground level's tabulated quadrupole moment Q of +547 mb (Stone, IAEA, INDC(NDS)-0833, 2021).", "At Au the isomer shift comes out as +2.13 mm/s.", "By Löwdin's projections in the DFT code, Au's d orbitals hold 9.78 electrons, and dxy + dx²−y² − (dxz + dyz)/2 − dz² is +0.04, with z along the axis of Vzz. These counts move charge from anions to cations, so they compare only between sites with like neighbours, and to about 0.03 electron. A positive imbalance makes Vzz more positive, but uneven p orbitals, which aren't counted, often outweigh it.", "The isomer shift is against a source in Pt, from the density at the nucleus by a straight line that is fitted to the measured shifts of 12 sites. It misses those by nearly a fifth of their range, so the shift isn't given as a value.", "The remaining notes are on the crystal's structure and ground state.", "The crystal's relaxation moved far from the starting structure."]}, "run_times": {"this_property": ["r²SCAN single point with electric field gradients (13 atoms, 900 k-points): 3.5 min on 4 vCPUs (Intel Xeon).", "r²SCAN single point with electric field gradients on a coarser k-mesh as a check (13 atoms, 432 k-points): 81 s on 4 vCPUs (Intel Xeon).", "r²SCAN single point (13 atoms, 432 k-points): 24 s on 16 vCPUs (AMD EPYC).", "Together these used 26 vCPU-minutes."]}}